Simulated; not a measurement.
{"formula": "C7H5N4Tl", "space_group": "C2/c", "property": "Bader charges", "method": {"name": "r²SCAN+rVV10, with Bader's analysis of the density", "program": "our DFT code", "known_error": "In our tests on over 100 crystals, our DFT code's and VASP's mean charges of an element differed by 0.01 e in the median, and by about 0.3 e at most, in perchlorates, where our DFT code's match a calculation with all the electrons."}, "notes": ["Sites are numbered by element in the order of the structure's list, and are given only where an element's atoms differ by 0.05 e or more.", "A Bader charge is not an oxidation state: in a salt it's usually smaller, and in an alloy it also counts how the atoms share the space.", "Our own script averages the atoms' charges, and gives any maximum of the density on a bond between two like atoms of a non-metal or metalloid to those atoms.", "The values leave out spin–orbit coupling.", "The remaining notes are on the crystal's structure and ground state.", "The gap in r²SCAN+rVV10 is typically 20 to 30% too narrow, by our tests.", "With spin–orbit coupling a gap in r²SCAN+rVV10 is usually too narrow, so it needn't be nearer the real one than the gap without."], "caution": "The crystal's structure or ground state is in some doubt; see the notes after the results.", "values": {"mean_charges_e": {"Tl": 0.79, "C": 0.12, "N": -0.48, "H": 0.05}, "charges_of_unlike_sites_e": {"C1": 1.01, "C2": 0.01, "C3": -0.03, "C4": -0.02, "C5": -0.03, "C6": -0.03, "C7": -0.04, "N1": -0.21, "N2": -0.21, "N3": -0.77, "N4": -0.72}, "mean_basin_volumes_Å3": {"Tl": 29.2, "C": 10.5, "N": 13.0, "H": 6.9}}, "structure": {"cell": {"a": 32.35, "b": 3.776, "c": 12.617, "beta": 98.43}, "sites": [["Tl", "8f", 0.0384, 0.0115, 0.3958], ["C", "8f", 0.0979, 0.3763, 0.1455], ["C", "8f", 0.1382, 0.237, 0.1272], ["C", "8f", 0.1506, 0.2478, 0.0257], ["C", "8f", 0.1652, 0.0957, 0.2134], ["C", "8f", 0.1898, 0.1208, 0.0116], ["C", "8f", 0.2041, -0.0327, 0.1986], ["C", "8f", 0.2165, -0.0197, 0.0977], ["N", "8f", 0.0356, 0.4256, 0.6194], ["N", "8f", 0.0487, 0.4285, 0.723], ["N", "8f", 0.0661, 0.4531, 0.0681], ["N", "8f", 0.0877, 0.4487, 0.2424], ["H", "8f", 0.1303, 0.3645, 0.9586], ["H", "8f", 0.155, 0.0865, 0.2914], ["H", "8f", 0.1996, 0.1347, 0.9332], ["H", "8f", 0.2248, 0.1444, 0.7654], ["H", "8f", 0.247, 0.1198, 0.5863]], "relaxed_in": "r²SCAN+rVV10", "starting_structure": "a measured one from the Crystallography Open Database"}, "ground_state": {"method": "r²SCAN+rVV10", "program": "our DFT code", "energy_above_hull_meV_per_atom": 243, "magnetic_order": "none"}, "notes_on_the_results": {"notes": ["The remaining notes are on the crystal's structure and ground state.", "The ground state's band edges weren't searched for again with spin–orbit coupling, so its gap with that may be too wide."]}, "run_times": {"this_property": ["Our DFT code, r²SCAN+rVV10 single point with Bader charges (68 atoms, 60 k-points): 31 s on 16 vCPUs (AMD EPYC)."]}}